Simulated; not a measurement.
{"step": "CH3Br* → CH3* + Br*", "face": "tetragonal WSi₂(112)", "about": "Part of a network of reactions for the thermal atomic layer deposition of WSi2 on itself. The slab was cut from the crystal at rev-vdW-DF2's lattice (a = 3.226, c = 7.858 Å), and is 8.4 Å thick, with its lowest 57% of atoms held and Si outermost. In rev-vdW-DF2 it had the lowest surface energy of 19 endings of 9 low-index faces that aren't polar, each in its smallest cell, at chemical potentials midway between those of the film's equilibria with its two neighbouring solids. In rev-vdW-DF2's tests of this slab with Cl, CO and an adatom, a finer k-mesh than the energies' moved an energy of adsorption by up to 0.005 eV (0.3%), a wider cell (where the site was the same) by 0.04 eV (2.4%), and more held layers by 0.09 eV (5.5%), where the percentages are of those energies' mean size. Its outer atoms shift off their symmetric places, in patterns that lie within 0.02 eV a cell of one another. The film is taken to be this form of the crystal, though it may grow in another, or be amorphous.", "method": "Plane-wave PAW DFT in our DFT code. rev-vdW-DF2 made the structures and vibrations, from starts that learned potentials proposed, and r²SCAN+rVV10, optB88-vdW and RPBE are single points on those structures. optB88-vdW is close kin to rev-vdW-DF2, so their agreement shows little, and RPBE has no dispersion, so it binds large fragments too weakly. A star marks what is adsorbed. Each fragment is alone in its cell on a clean face, where a film that grows is crowded and rough. Energies are electronic, with no zero-point energy unless they say so. The slab is W24Si60, with its lowest 48 atoms held, in a cell of 1.24 nm² by 25 Å, with a dipole correction. Its k-mesh is 2×2 shifted for structures and 3×3 for energies, which are extrapolated from a Gaussian smearing of 0.2 eV. Each energy had a search for lower electronic states. rev-vdW-DF2's also tested for a magnet, and the other methods have spin only where it found one. Wavenumbers are with the slab held still, so by the reduced mass the stretch of a bond to one of its atoms is too low, by up to about half where that atom is much the lighter. Reactants and products are each at their lowest found, and apart, from runs that aren't among those timed here. Free molecules and solids were relaxed in rev-vdW-DF2 too, in cells and meshes of their own, and each method has one cutoff for them and the slab. Atoms count as bonded within 1.22 times the sum of their covalent radii plus 0.1 Å, and hollows of different stacking aren't told apart.", "search": "The learned potential PET-MAD began 18 scans and 40 guesses with the bonds half made, and refined the lowest, which it also tried at 24 other places. Another learned potential climbed from 32 copies of the lowest tops. DFT tried 4 of the lowest paths, and a lower one may exist. Moves between sites and conformers are taken to be faster than the step. One calculator jumped between all these structures, which is the likely cause of any warning on its trajectory's energy.", "known_errors": ["Against 15 barriers of small molecules on Ru, Rh, Ir and NiAl, derived from measurements (three are those of functionals that match molecular beams, one of them RPBE), the mean absolute error was 0.41 eV (46% of the mean size) in rev-vdW-DF2, 0.50 (55%) in r²SCAN+rVV10, 0.35 (39%) in optB88-vdW and 0.16 (18%) in RPBE. On average rev-vdW-DF2 put the 7 from the gas 0.56 eV (77%) too low, the 5 splittings on the surface 0.29 eV (31%) too low and the 3 recombinations 0.28 eV (22%) too high. In rev-vdW-DF2, 29 differences between them of over 0.2 eV (0.87 on average) were 58% off, and 86% had the right sign. So rev-vdW-DF2 missed our pass mark (0.2 eV and 25%, with differences under 50% off and 85% right in sign). RPBE met it. Trends between faces are barely tested. No measured case had a halogen, a precursor or a large ligand, or was on Mo or a silicide.", "A random 162 steps were searched again on PET-MAD alone, about three times as hard and from another seed. In rev-vdW-DF2 its top was over 0.1 eV lower (about 14% of a typical barrier) in 24, and that much higher in 11. Only 10 of the lower ones were converged saddles that lead to the products, and those were at most 0.5 eV lower.", "As a test of the program alone, VASP made r²SCAN+rVV10 single points on the same structures for 1099 steps of smaller fragments without spin. Its barriers differed from our DFT code's by a mean 0.004 eV (0.6% of their mean size), and by at most 0.03."], "outcome": "The top is a saddle that was converged on DFT's forces, with a negative curvature along its mode. DFT relaxations from its two sides gave the structures before and after it. Those could stop at 0.05 eV/Å, so either may be a shelf and no true minimum.", "top_above_the_reactants_eV": {"rev-vdW-DF2": 0.47, "r²SCAN+rVV10": 0.57, "optB88-vdW": 0.46, "RPBE": 0.59, "range": "0.13 eV, 25% of their mean size (0.11 eV without RPBE)"}, "top_above_the_free_molecule_eV": {"rev-vdW-DF2": 0.04, "r²SCAN+rVV10": 0.08, "optB88-vdW": 0.0, "RPBE": 0.63, "range": "0.63 eV, 336% of their mean size (0.08 eV without RPBE)", "signs": "too near zero to tell"}, "reaction_energy_eV": {"rev-vdW-DF2": -2.37, "r²SCAN+rVV10": -2.6, "optB88-vdW": -2.39, "RPBE": -2.38, "range": "0.23 eV, 9% of their mean size (0.23 eV without RPBE)", "signs": "agree"}, "rates": {"about": "By transition-state theory, at kT/h over the highest in free energy of the top and the two sides, with no tunnelling, diffusion or count of equivalent paths. Where two fragments meet, a constant is per site, and is to be multiplied by both coverages. The adsorbate's atoms vibrate harmonically on a rigid slab, with imaginary modes and those under 50 cm⁻¹ raised to that, which understates the entropy of what is loosely bound.", "°C": [200, 300, 400], "forward": {"rev-vdW-DF2_zero_point_change_to_the_top_eV": -0.05, "rev-vdW-DF2_prefactor_over_the_top_at_300_°C_per_s": "5.1e+11", "log10_rate_constant_per_s": {"rev-vdW-DF2": [7.2, 8.0, 8.6], "r²SCAN+rVV10": [6.1, 7.1, 7.9], "optB88-vdW": [7.3, 8.1, 8.7], "RPBE": [5.9, 7.0, 7.7], "range": [1.4, 1.1, 1.0], "range_without_RPBE": [1.2, 1.0, 0.8]}}, "backward": {"rev-vdW-DF2_zero_point_change_to_the_top_eV": -0.02, "rev-vdW-DF2_prefactor_over_the_top_at_300_°C_per_s": "5.6e+12", "log10_rate_constant_per_s": {"rev-vdW-DF2": [-17.3, -12.0, -8.3], "r²SCAN+rVV10": [-20.8, -14.9, -10.8], "optB88-vdW": [-17.4, -12.1, -8.4], "RPBE": [-18.7, -13.2, -9.3], "range": [3.5, 2.9, 2.5], "range_without_RPBE": [3.5, 2.9, 2.5]}}, "from_the_gas": {"about": "Of an ideal gas that is trapped at every collision, and then either leaves or takes this step, on 15 sites a nm².", "collisions_per_site_and_s_at_10_Pa": [8300.0, 7500.0, 6900.0], "log10_chance_per_collision": {"rev-vdW-DF2": [-3.4, -3.2, -3.0], "r²SCAN+rVV10": [-3.8, -3.5, -3.3], "optB88-vdW": [-2.9, -2.8, -2.7], "RPBE": [-9.7, -8.4, -7.4], "range": [6.8, 5.6, 4.7], "range_without_RPBE": [0.9, 0.7, 0.6]}}}, "in_rev-vdW-DF2": {"apart": {"CH3Br*": "Br to 1 Si", "Br*": "Br to 1 Si", "CH3*": "C to 1 Si"}, "along_the_path": {"before": {"eV_against_the_top_on_the_structures_mesh": -0.43, "parting_C1–Br5_Å": 1.97, "bonded": "Br to 1 Si"}, "top": {"eV_against_the_top_on_the_structures_mesh": 0.0, "parting_C1–Br5_Å": 2.38, "bonded": "Br to 1 Si"}, "after": {"eV_against_the_top_on_the_structures_mesh": -2.77, "parting_C1–Br5_Å": 4.46, "bonded": "C to 1 Si; Br to 1 Si"}}, "at_the_top": {"bonds_to_the_slab_Å": {"Br5–Si(s)": [2.47]}, "own_bonds_Å": {"C1–H2": 1.08, "C1–H3": 1.08, "C1–H4": 1.09, "C1–Br5": 2.38}, "bader_charge_e": -0.22, "bader_charges_e": {"C1": -0.09, "H2": 0.08, "H3": 0.07, "H4": 0.07, "Br5": -0.36}, "work_function_eV": {"clean": 4.63, "with_it": 4.36}, "largest_move_of_a_slab_atom_Å": 0.1, "wavenumbers_cm-1": "319i 40 65 113 119 164 220 684 802 906 1336 1362 3012 3180 3226", "structure_Å": "C1 0.00 0.00 2.38; H2 -0.68 0.64 1.83; H3 0.66 -0.67 1.84; H4 -0.24 -0.24 3.42; Br5 1.65 1.71 2.47; Si(s) 1.89 1.84 0.01"}}, "notes": ["No barrier was sought between the gas and its adsorbed state."], "run_times": ["a search for a fragment's poses with the learned potential PET-MAD (89 atoms): 132 s on 16 vCPUs (AMD EPYC).", "a search for a step's saddles with the learned potential PET-MAD (89 atoms): 635 s on 16 vCPUs (AMD EPYC).", "rev-vdW-DF2 search for a saddle and its ends in our DFT code, with the learned potential PET-MAD choosing the steps, 2 runs (89 atoms): 654 to 856 s each on 16 vCPUs (AMD EPYC, Intel Xeon).", "rev-vdW-DF2 relaxation of a slab in our DFT code (84 atoms): 26 s on 16 vCPUs (AMD EPYC).", "rev-vdW-DF2 single point on a slab in our DFT code, with a search for lower electronic states, 3 runs (84 to 89 atoms): 16 to 212 s each on 16 vCPUs (AMD EPYC).", "r²SCAN+rVV10 single point on a slab in our DFT code, with a search for lower electronic states, 2 runs (84 to 89 atoms): 82 to 108 s each on 16 vCPUs (AMD EPYC).", "optB88-vdW single point on a slab in our DFT code, with a search for lower electronic states, 2 runs (84 to 89 atoms): 29 to 46 s each on 16 vCPUs (AMD EPYC).", "RPBE single point on a slab in our DFT code, with a search for lower electronic states, 2 runs (84 to 89 atoms): 19 to 69 s each on 16 vCPUs (AMD EPYC, Intel Xeon).", "searches for saddles and their ends with a learned potential, and not DFT (89 atoms): 30 s on one shared H100.", "rev-vdW-DF2 force constants of an adsorbate by finite differences in our DFT code (89 atoms): 556 s on 16 vCPUs (Intel Xeon)."]}